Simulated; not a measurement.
{"formula": "Bi2O2Se", "space_group": "C2/c", "property": "Seebeck coefficient against doping and temperature", "of": {"carriers": "electrons"}, "method": {"name": "Boltzmann equation at a constant relaxation time, on HSE06's bands with spin–orbit coupling, as our own script fitted them to its levels and r²SCAN's", "program": "The DFT code and BoltzTraP2 26.3.1"}, "notes": ["BoltzTraP2 interpolated the bands from 582 k-points that symmetry leaves distinct, and misses further points near the edges by about 1 meV.", "Each mass is that of one parabolic band with as many electrons and the same conductivity or Seebeck coefficient.", "The values without an axis are for grains of all orientations side by side. In so low a symmetry the axes are the conductivity's principal ones, which are found anew at each doping and temperature.", "While one sign of carrier conducts, the coefficient depends on how the relaxation time changes with energy, and not on its length. The second set of values has scattering in proportion to the density of states, which in doped crystals missed measurements by more, nearly always falling short, and sometimes had the wrong sign.", "The highest power factor is sought among the dopings of 10¹⁷ to 10²¹ per cm³ that give the coefficient the carriers' own sign, and leave the Fermi level within 0.5 eV of the gap.", "Doping only moves the Fermi level in the static crystal's bands, which is crude at 10²¹ per cm³. Phonon drag and polarons are left out, and whether the crystal can be so doped or so heated isn't calculated.", "The remaining notes are on the crystal's structure and ground state.", "Without spin–orbit coupling, the gap in r²SCAN+rVV10 of a compound of Pb, Bi or Po can be far wider than the real one, as it is in PbTe and Bi₂Te₃.", "With spin–orbit coupling a gap in r²SCAN+rVV10 is usually too narrow, so it needn't be nearer the real one than the gap without."], "caution": "Some of these results are doubtful; see the notes after them.", "values": {"net_doping_per_cm3": [1e+18, 1e+19, 1e+20, 1e+21], "seebeck_coefficient_microvolt_per_K": {"300 K": [-427, -234, -81, -21], "600 K": [-518, -322, -143, -43], "900 K": [-574, -377, -191, -67]}, "seebeck_coefficient_with_scattering_by_density_of_states_microvolt_per_K": {"300 K": [-377, -188, -48, 29], "600 K": [-463, -268, -93, 27], "900 K": [-512, -315, -129, 17]}, "seebeck_coefficient_by_axis_microvolt_per_K": {"best conducting": {"300 K": [-424, -232, -79, -22], "600 K": [-516, -320, -142, -45], "900 K": [-573, -377, -191, -67]}, "second": {"300 K": [-425, -232, -78, -25], "600 K": [-512, -316, -137, -48], "900 K": [-567, -370, -184, -72]}, "third": {"300 K": [-438, -245, -90, -13], "600 K": [-532, -336, -155, -34], "900 K": [-586, -389, -201, -60]}}, "conductivity_over_relaxation_time_1e18_per_ohm_m_s": {"300 K": [0.084, 0.83, 7.7, 44], "600 K": [0.078, 0.77, 7.2, 42], "900 K": [0.07, 0.7, 6.5, 39]}, "conductivity_over_relaxation_time_by_axis_1e18_per_ohm_m_s": {"best conducting": {"300 K": [0.14, 1.3, 12, 73], "600 K": [0.12, 1.2, 11, 69], "900 K": [0.11, 1.1, 10, 63]}, "second": {"300 K": [0.076, 0.76, 6.8, 32], "600 K": [0.069, 0.68, 6.3, 32], "900 K": [0.06, 0.6, 5.5, 30]}, "third": {"300 K": [0.039, 0.39, 4.1, 28], "600 K": [0.04, 0.4, 4.0, 26], "900 K": [0.038, 0.38, 3.8, 24]}}, "undoped_seebeck_coefficient_microvolt_per_K": {"900 K": -518}, "undoped_seebeck_coefficient_with_scattering_by_density_of_states_microvolt_per_K": {"900 K": -787}, "undoped_seebeck_coefficient_by_axis_microvolt_per_K": {"best conducting": {"900 K": -496}, "second": {"900 K": -573}, "third": {"900 K": -501}}, "undoped_conductivity_over_relaxation_time_1e18_per_ohm_m_s": {"900 K": 0.0026}, "undoped_conductivity_over_relaxation_time_by_axis_1e18_per_ohm_m_s": {"best conducting": {"900 K": 0.0041}, "second": {"900 K": 0.0021}, "third": {"900 K": 0.0014}}, "undoped_carriers_of_each_sign_per_cm3": {"900 K": 3e+16}, "fermi_level_above_the_conduction_band_bottom_eV": {"300 K": [-0.06, 0.0, 0.12, 0.45], "600 K": [-0.18, -0.06, 0.1, 0.43], "900 K": [-0.33, -0.15, 0.06, 0.4]}, "conductivity_mass_in_electron_masses": {"300 K": [0.34, 0.34, 0.37, 0.63], "600 K": [0.36, 0.36, 0.39, 0.67], "900 K": [0.4, 0.41, 0.43, 0.72]}, "seebeck_mass_in_electron_masses": {"300 K": [0.59, 0.59, 0.61, 0.7], "600 K": [0.6, 0.6, 0.62, 0.73], "900 K": [0.62, 0.62, 0.64, 0.76]}, "highest_power_factor_over_relaxation_time_1e10_W_per_m_K2_s": {"300 K": 5.6, "600 K": 15, "900 K": 25}, "doping_at_that_power_factor_per_cm3": {"300 K": 4e+19, "600 K": 1e+20, "900 K": 2e+20}, "seebeck_coefficient_at_that_power_factor_microvolt_per_K": {"300 K": -132, "600 K": -141, "900 K": -148}, "gap_of_these_bands_eV": 1.41}, "structure": {"cell": {"a": 9.985, "b": 6.789, "c": 6.963, "beta": 123.51}, "sites": [["Bi", "8f", 0.1355, 0.1845, 0.1679], ["O", "8f", 0.1146, 0.0965, 0.4808], ["Se", "4e", 0, 0.576, 0.25]], "relaxed_in": "r²SCAN+rVV10", "starting_structure": "a calculated one from the Alexandria database"}, "ground_state": {"method": "r²SCAN+rVV10", "program": "dft", "energy_above_hull_meV_per_atom": 127, "magnetic_order": "none"}, "notes_on_the_results": {"notes": ["The bands are r²SCAN's, corrected by a fit to HSE06's own levels at 40 k-points. Near the edges the fit misses a point that is left out of it by about 3 meV, on average.", "The bands have a gap of 1.41 eV, against a gap of 1.12 eV in r²SCAN with spin–orbit coupling.", "Within 0.3 eV of their bottom, the conduction bands have minima at a point near k = (0.55, 0, 0.18) (2 valleys). Here k is in the reciprocal axes of the conventional cell. Valleys with a barrier of under 15 meV between them count as one.", "The undoped values hang on the gap, and the coefficient above all on the assumption that electrons and holes have the same relaxation time. At 900 K they hold only for a perfect crystal, since a real one's defects can outnumber so few carriers. At 300 and 600 K the gap is too wide for the sums to give them.", "The remaining notes are on the crystal's structure and ground state.", "The crystal lies 127 meV per atom above another structure of this formula, one from the Materials Project in space group I4/mmm."], "on_the_method": {"known_error": "In our only tests with gaps over 1 eV in r²SCAN, on three oxides and TiCoSb, whose gaps reach 2.2 eV, it fell short of all 14 measured coefficients, typically by a third."}}, "run_times": {"this_property": ["r²SCAN single point, 2 runs (10 atoms): 6 s (48 k-points) and 16 s (6×6×6 k-mesh) on 4 vCPUs (AMD EPYC).", "r²SCAN single point with band energies, 3 runs (10 atoms, 48 k-points): from 7 s (bands at 48 k-points) to 12 s (bands at 98 k-points) on 4 vCPUs (AMD EPYC), summing to 26 s.", "r²SCAN+SOC single point with band energies, 9 runs (10 atoms, 48 k-points): from 9 s (bands at 10 k-points) to 35 s (bands at 127 k-points) on 16 vCPUs (AMD EPYC), summing to 3.5 min.", "Gaussian-process model of a hybrid's correction to the bands, 3 runs: 2 s each on 4 vCPUs (Intel Xeon), summing to 6 s.", "HSE06+SOC single point with band energies, 2 runs (10 atoms, 3×3×3 k-mesh, light settings): 2.0 min (bands at 12 k-points) and 2.5 min (bands at 18 k-points) on 16 vCPUs (AMD EPYC).", "BoltzTraP2, band interpolation and Boltzmann transport (10 atoms, 7 bands, 582 irreducible k-points): 8 s on 4 vCPUs (Intel Xeon).", "BoltzTraP2, band interpolation and search for valleys (10 atoms, 7 bands, 582 irreducible k-points): 4 s on 4 vCPUs (Intel Xeon).", "Together these used 2.2 vCPU-hours."]}}